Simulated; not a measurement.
{"formula": "Cu2GaAlO4", "space_group": "P-3m1", "property": "point defect", "of": {"defect": "Al vacancy"}, "method": {"name": "r²SCAN supercell at one k-point, searched from several starting structures in PBEsol, corrected for its size, and set against HSE06's band edges", "program": "VASP 6.6.1, with our DFT code for the band edges and the permittivity, and pydefect 0.10.1 for the correction"}, "notes": ["Charges from +1 to −3 were calculated, in a supercell of 96 atoms whose images lie 10.1 Å apart. There, at one mean-value k-point, away from Γ, VASP relaxed 23 defect structures with PBEsol, and then, with r²SCAN, the best at each charge that the defect held. A relaxation stops, often at its first step in the second functional, once it is predicted to gain under 4 meV more in the first or 8 meV in the second, and that gain is counted. One that runs out of steps may have up to 50 meV left. The size correction (after Kumagai and Oba) uses a static permittivity of 6.8 to 10.7 by axis.", "At a charge of −1 or above, the vacancy's holes can bond the anions around it in many ways. So further starting structures brought those anions together, or moved one towards the empty site. The most promising new structures, if any, were also relaxed in r²SCAN, and count where it finds them clearly lower. A still lower one isn't ruled out.", "The remaining notes are on the crystal's structure and ground state.", "r²SCAN binds monovalent Cu in oxides too weakly against divalent Cu and the metal, by about 0.1 eV for each Cu atom in our test against measurement. So it makes Cu₂O unstable against CuO and Cu, though the real one is stable.", "r²SCAN puts Cu's and Ag's filled d levels too high, so such a compound's gap is typically 0.8 to 1.5 eV too narrow, and can close."], "caution": "Some of these results are doubtful; see the notes after them.", "structure": {"cell": {"a": 2.905, "c": 11.375}, "sites": [["Cu", "2d", "1/3", "2/3", 0.2534], ["Ga", "1a", 0, 0, 0], ["Al", "1b", 0, 0, 0.5], ["O", "2d", "1/3", "2/3", 0.0905], ["O", "2d", "1/3", "2/3", 0.4167]], "relaxed_in": "r²SCAN", "starting_structure": "a calculated one from the Open Quantum Materials Database"}, "values": {"host_band_gap_eV": 2.89, "stable_charges": null, "transition_levels": [{"charges": "-2/-3", "above_valence_band_eV": null, "below_conduction_band_eV": null}], "formation_energy_with_fermi_level_at_valence_band_top_eV": {"-2": null, "-3": 7.14}, "formation_energy_with_fermi_level_in_mid_gap_eV": null, "growth_for_these_energies": {"favours_the_defect": "most", "chemical_potentials_from_elements_at_0_K_eV": {"Al": -6.17}, "in_equilibrium_with": ["the phases into which the crystal would decompose, in its place", "solid CuAlO₂ from the Materials Project", "solid CuGaO₂ from the Materials Project", "solid CuO from the Materials Project", "solid Ga₂O₃ from the Materials Project"]}, "opposite_growth": {"chemical_potentials_from_elements_at_0_K_eV": {"Al": -5.87}, "in_equilibrium_with": ["the phases into which the crystal would decompose, in its place", "elemental Cu", "solid CuAlO₂ from the Materials Project", "solid CuGaO₂ from the Materials Project", "solid Ga₂O₃ from the Materials Project"], "adds_to_formation_energy_eV": 0.3}}, "ground_state": {"method": "r²SCAN", "program": "our DFT code", "energy_above_hull_meV_per_atom": 10, "magnetic_order": "none"}, "notes_on_the_results": {"notes": ["Aligned by the mean electrostatic potential, HSE06's valence-band top lies 0.84 eV below r²SCAN's, and its conduction-band bottom 0.31 eV above r²SCAN's, whose gap is 1.74 eV with the supercell's settings. Unless it is said below, a deep level stays put while those edges move, so its depth changes by that edge's shift.", "The level (−2/−3) isn't settled: at a charge of −2, the search for a trapped hole found only one that has at most a quarter of its orbital on any one atom, and whose depth this method can't give. Such a carrier can still be a small polaron that one atom shares with its neighbours. By r²SCAN or r²SCAN+rVV10, with the self-interaction taken out, most that we examined had over two thirds of their orbital on seven atoms. Whatever that state's energy, the charges −1 and −3 cross 2.09 eV above the valence-band top and 0.80 eV below the conduction-band bottom. It isn't known whether the defect can turn positive.", "At a charge of −3, its 6 nearest O (at first 1.93 Å away) move about 0.25 Å outwards. At a charge of −1, one Cu atom nearby moves 3.2 Å, into the empty site, and then has 6 O at 1.91 to 2.10 Å.", "These energies put the crystal 10 meV per atom above its competing phases of other formulas, which is within the functional's error, so it is taken as level with them, which narrows the chemical potentials' range or fixes them.", "These further numbers aren't settled. A state at a charge of −2 isn't counted, since a carrier might trap itself more deeply. If it is counted, then by r²SCAN's own states, at +1, −1, −2 and −3, the metastable (−2/−3) lies 0.92 eV above the valence-band top. A carrier in a wide orbital is counted from its band edge there, and moves with it from r²SCAN to HSE06. The energy of a hole in a wide orbital depends on the cell. At its one k-point, the perfect crystal's highest filled level lies 0.01 eV below the valence-band top. At a charge of −2 the search for a trapped hole found one that is bound by 1.26 eV, but only 25% of it lies on its leading atom. The distortion that traps the hole costs 0.27 eV, so that its light would peak at 1.36 eV. With a calculated band mass of 9.4 free-electron masses, a hydrogen-like model would bind the hole at a charge of 0 by roughly 1.5 eV, though it doesn't hold for so tight an orbit.", "Whether a charge more positive than −2 is stable isn't known, since that turns on an energy that this method can't give.", "These numbers aren't settled, and are only for information. The charges that came out stable are 0, −1 and −3. With the Fermi level at the valence-band top, the formation energy came out at 3.00 eV at a charge of +1, 2.71 eV or less at 0, 2.96 eV at −1 and 6.89 eV or less at −2. A bound isn't a run's energy, but that of the next charge with a weakly bound carrier added. Counted from the valence-band top, the runs put the level (−1/−3) at 2.09 eV. In mid-gap the formation energy came out at 1.52 eV.", "O₂ is taken as no richer than at 1000 K and 1 bar, and all else is at 0 K. With the Fermi level less than 0.51 eV below the conduction-band bottom its energy is below zero, so it would form until it had pushed the Fermi level back.", "The size correction reaches 2.6 eV, so the energy at a charge of −3 is less sure. At a charge of −1 it has in effect become Cu on Al's site beside a vacancy of Cu. No barrier to that change was calculated, so a plain vacancy may persist, with other levels. Only the nearest neighbours are listed, so longer bonds may be left out. HSE06 often makes so wide a gap too narrow, by a few tenths of an eV or, in the widest, by over 2 eV, so levels may lie further from one edge or both than is given, and one just inside the true gap may be missed. The edges' error also passes into the formation energies of charged states, and of those with a shallow or localised carrier."], "on_the_method": {"known_error": "This sort of defect wasn't checked systematically, but donors' levels deeper than 0.1 eV were 0.4 eV from measured ones on average, and anion vacancies' 0.6 eV; formation energies were 0.5 eV off for Schottky and Frenkel pairs, nearly all in halides, and a like calculation of neutral oxygen vacancies was 0.8 eV off."}}, "run_times": {"this_property": ["Our DFT code, r²SCAN single point (8 atoms, 128 k-points): 5 s on 4 vCPUs (AMD EPYC).", "Our DFT code, HSE06 single point with band energies (8 atoms, 128 k-points, bands at 3 k-points): 24 s on 16 vCPUs (AMD EPYC).", "Our DFT code, r²SCAN single point with band energies (8 atoms, 300 k-points, bands at 4 k-points): 7 s on 4 vCPUs (AMD EPYC).", "Our DFT code, r²SCAN DFPT Γ-point phonons, permittivity and Born charges with their ground state (8 atoms, 225 k-points, further k-points of its own for the field's response): 20 s on 16 vCPUs (AMD EPYC).", "pydefect, finite-size charge corrections, 31 runs: 2 to 6 s each on 4 vCPUs, summing to 89 s.", "Its runs, timed or not, include those on the perfect crystal, and any on an element, but not those behind its hull of competing phases."]}}